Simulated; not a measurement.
{"material": "anatase TiO₂ with 1 In for Ti and 1 interstitial H in 8 formula units, in the lowest arrangement found, stress-free", "wanted": "its permittivity, soft modes and gap, as a capacitor's dielectric", "series": ["anatase TiO₂ with 1 M for Ti and 1 interstitial H in 8 formula units, in the lowest arrangement found, stress-free: M changes", "anatase TiO₂ with n times 1 In for Ti and 1 interstitial H, in the lowest arrangement found, stress-free: the share changes", "anatase TiO₂ with 1 In for Ti in 8 formula units, made neutral, in the lowest arrangement found, stress-free: what makes it neutral changes"], "method": "Plane-wave PAW DFT in VASP 6.6.1 (a patched build, r10), at 0 K and without spin, in a neutral periodic cell, Ti₇InHO₁₆. It has a cutoff of 600 eV, mostly the GW potentials, a correction for Pulay stress, and 8 k-points, moved a quarter of a step off Γ. The learned potential PET-MAD relaxed all 6 distinct arrangements of the added and missing atoms. It then searched for distortions from 190 shaken starts, and PBEsol relaxed its lowest 3 minima and went on from the lowest. The arrangements had two searches, of which the second and longer favoured symmetric ones, and replaced the first only if PBEsol put it 3 meV per formula unit lower. Each functional relaxed the atoms and the lattice itself, and went on downhill wherever a vibration at Γ was unstable, alone or with a strain, whose stiffness was taken from the learned potential. So only distortions with this cell's period were tried. Force constants are by central differences: along all 72 directions in PBEsol, and along the soft and polar ones (18 in r²SCAN+rVV10 and 22 in the LDA) in the others, with PBEsol's between the rest. Optical permittivities and Born charges are by perturbation theory, which VASP doesn't have for meta-GGAs. So each permittivity that is labelled r²SCAN+rVV10 has that functional's structure and forces, but PBEsol's optical part and Born charges on that structure. For fields of 1 MV/cm, the atoms are relaxed at fixed strain under the field's forces on their zero-field Born charges, with the symmetry that the field leaves. Gaps are on a finer mesh through Γ. A hybrid's is for the r²SCAN+rVV10 structure, as PBEsol's gap there plus the hybrid's change from it on a coarse mesh. The dielectric-dependent hybrid is PBE0 with its share of exact exchange set to 1 over PBEsol's mean optical permittivity there.", "definitions": "Permittivities are relative and at fixed strain, for one domain with classical ions at 0 K, and have no part from moving walls, hopping defects or carriers. a, b and c are the conventional axes of the ideal anatase structure, as this cell deforms them. Where it shears them, values along a, b and c are along the three perpendicular directions that lie nearest to them. A mean is a third of the trace. A numerical range is for every force constant being 0.1 eV/Å² stiffer or softer, and a permittivity is given as over a value where a direction that carries a dipole is too flat to resolve. The permittivity between two fields is the change in electric displacement over the change in field, each applied to the relaxed cell. An axis's soft mode is the lowest transverse vibration that gives at least a tenth of the ions' permittivity along it, or else the one that gives most. Where several give about a tenth, a slight change in the forces can change which that is. A negative frequency is an imaginary one. A polar distortion is one that allows a polarisation which the ions on their ideal sites wouldn't, and may be only a dopant's off-centring. Shifts are from the nearest ideal sites, less the anions' mean shift. Their polarisation has no part from the electrons, and includes that of the atoms that move around a dopant or vacancy, which isn't ferroelectricity. Space groups hold within 0.012 Å, and coordinations are Hoppe's effective ones. A cell's framework is the bonds of the cations on Ti's sites, up to 1.3 times each one's mean length. The cell counts as its phase while it keeps most of the ideal framework's bonds, gains few others, and keeps roughly its shape, so it may be tilted, distorted, or rebuilt around a dopant.", "known_errors": ["Against measurements, where the first method is judged by marks that were set beforehand. In these checks alone, a cell with any polar distortion counts as having a 1/ε of 0, since none of the measured crystals is ferroelectric.", "1/ε of rutile, anatase, SnO₂ and GeO₂ at room temperature, in r²SCAN+rVV10, PBEsol and the LDA: 7 values are off by a mean 27%, 31% and 21%, or with signs −23%, −31% and −19% (mark 20%). That misses.", "1/ε of rutile, titanates and BaZrO₃ under 50 K, in r²SCAN+rVV10, PBEsol and the LDA: 6 values are off by a mean 32%, 49% and 31%, or with signs −27%, −49% and −2.7% (mark 20%). That misses.", "1/ε between undoped oxides or their axes, in r²SCAN+rVV10, PBEsol and the LDA: 20 changes are off by 23%, 24% and 26% of their mean size (mark 50%); the sign is right in 20, 20 and 20 of 20 (mark 80%). That passes. Scored again afterwards, with each polar cell's own permittivity: 20 changes are off by 24%, 26% and 26% of their mean size; the sign is right in 20, 19 and 20 of 20.", "1/ε with doping or alloying, in rutile, perovskites and MgO, where Al in rutile has only a sign, in r²SCAN+rVV10, PBEsol and the LDA: 7 changes are off by 132%, 122% and 136% of their mean size (mark 50%); the sign is right in 8, 5 and 7 of 10 (mark 80%). That misses. Scored again afterwards, with each polar cell's own permittivity: 7 changes are off by 62%, 72% and 63% of their mean size; the sign is right in 8, 6 and 7 of 10.", "SrTiO₃'s permittivity between ±1 MV/cm at room temperature, from a fit that is probably extrapolated, and which of two directions in rutile a field lowers more, in r²SCAN+rVV10, PBEsol and the LDA: 1 value is off by 39%, 54% and 17%, or with signs 39%, 54% and 17% (mark 30%); the sign is right in 1, 1 and 1 of 1 (mark 100%). That misses.", "Undoped oxides' soft modes at room temperature, in r²SCAN+rVV10, PBEsol and the LDA: 11 values are off by a mean 17%, 27% and 15%, or with signs −14%, −27% and −9% (mark 15%). That misses.", "Undoped oxides' lattice constants at room temperature, in r²SCAN+rVV10, PBEsol and the LDA: 12 values are off by a mean 0.2%, 0.3% and 1.2%, or with signs −0.2%, −0.3% and −1.2% (mark 0.5%). That passes.", "Undoped oxides' optical permittivity, which for the first method is PBEsol's on its structure, in r²SCAN+rVV10, PBEsol and the LDA: 7 values are off by a mean 15%, 16% and 15%, or with signs 15%, 16% and 15% (mark 10%). That misses.", "Undoped oxides' gaps, mostly optical ones, in HSE06, the dielectric-dependent hybrid, r²SCAN+rVV10, PBEsol and the LDA: 18 values are off by a mean 8%, 6%, 29%, 42% and 40%, or with signs −2.6%, 3.0%, −29%, −42% and −40% (mark 10%); 11 changes are off by 38%, 20%, 38%, 48% and 43% of their mean size (mark 50%); the sign is right in 10, 11, 10, 9 and 10 of 11 (mark 80%). That passes.", "A ferroelectric cell's permittivity is that of one frozen domain. So a dopant or strain that makes it more polar can lower it here, and yet raise it at room temperature, by bringing the Curie point nearer. No such permittivity has a check against measurements.", "A finer k-mesh moved a soft mode's force constant by up to 0.1 eV/Å² in rutile, anatase and SrTiO₃, which is about 3% of a permittivity of 100, and 30% of one of 1,000. Equivalent axes can differ by as much. Four cases were repeated whole on finer meshes, which moved their gaps by under 1%.", "In the first 63 repeats in Quantum ESPRESSO, with other potentials, PBEsol's 1/ε differed by a median 3%. Soft crystals differed more: KTaO₃'s permittivity was about 330 here and 2,500 there, and BaO's 109 and 75.", "A doped cell is one arrangement, and not an average over them. So the arrangement, and the cell's shape, can decide the sign of a change, and of a trend with the share.", "The learned potential slightly favours polar forms. Of the first 135 cells that were searched again from another seed, two ended lower, by 1 and 4 meV per formula unit. "], "static_permittivity_along_a_b_c": {"r²SCAN+rVV10": [75.7, 61.7, 25.4], "PBEsol": [80.4, 67.7, 26.9], "LDA": [61.1, 47.8, 24.5]}, "mean_static_permittivity": {"r²SCAN+rVV10": 54.3, "PBEsol": 58.3, "LDA": 44.5}, "optical_permittivity_along_a_b_c": {"PBEsol on the r²SCAN+rVV10 structure": [6.55, 5.9, 5.82], "PBEsol": [6.54, 5.89, 5.81], "LDA": [6.62, 5.92, 5.82]}, "along a (the most polarisable axis in PBEsol)": {"static_permittivity's_numerical_range": {"r²SCAN+rVV10": [73.0, 78.8], "PBEsol": [77.2, 84.0], "LDA": [59.6, 62.8]}, "permittivity_between_fields_of_±1_MV_per_cm": {"r²SCAN+rVV10": 71.0, "PBEsol": 74.9, "LDA": 59.8}, "polarisation_gained_in_each_field_uC_per_cm2": {"r²SCAN+rVV10": [6.2, 6.2], "PBEsol": [6.56, 6.53], "LDA": [5.15, 5.26]}, "energy_stored_in_each_field_J_per_cm3": {"r²SCAN+rVV10": [2.98, 2.99], "PBEsol": [3.13, 3.15], "LDA": [2.52, 2.61]}}, "soft_mode_along_a_b_c_per_cm": {"r²SCAN+rVV10": [107, 59, 117], "PBEsol": [101, 57, 103], "LDA": [112, 140, 275]}, "its_share_of_the_ions'_permittivity": {"r²SCAN+rVV10": [0.38, 0.18, 0.12], "PBEsol": [0.41, 0.19, 0.14], "LDA": [0.11, 0.17, 0.1]}, "the_cell's_lowest_and_highest_optical_vibration_per_cm": {"PBEsol": [57, 3280]}, "gap_eV": {"r²SCAN+rVV10": 2.52, "PBEsol": 2.16, "LDA": 2.13, "HSE06": 3.67, "dielectric-dependent hybrid": 3.61}, "dielectric-dependent_hybrid's_share_of_exact_exchange": 0.164, "space_group": {"r²SCAN+rVV10": "Cm, whose arrangement is itself polar", "PBEsol": "Cm, barely polar", "LDA": "Cm, barely polar"}, "a_b_c_A": {"r²SCAN+rVV10": [3.778, 3.836, 9.764], "PBEsol": [3.768, 3.827, 9.831], "LDA": [3.734, 3.791, 9.746]}, "angles_deg": {"r²SCAN+rVV10": [90.0, 90.1, 90.0], "PBEsol": [90.0, 90.0, 90.0], "LDA": [90.0, 90.0, 90.0]}, "volume_per_formula_unit_A3": {"r²SCAN+rVV10": 35.38, "PBEsol": 35.44, "LDA": 34.48}, "mean_polar_shift_of_Ti_along_a_b_c_A": {"r²SCAN+rVV10": [0.02, 0.0, -0.01], "PBEsol": [0.02, 0.0, -0.013], "LDA": [0.017, 0.0, -0.008]}, "polarisation_of_the_ions'_shifts_by_formal_charges_uC_per_cm2": {"r²SCAN+rVV10": 1.1, "PBEsol": 0.9, "LDA": 0.1}, "what_explains_them_in_r²SCAN+rVV10": {"by_element": {"Ti": {"mean_bond_A": 1.942, "shortest_bond_A": 1.839, "coordination": 5.7, "largest_shift_A": 0.15, "mean_PBEsol_born_charge_along_a_b_c_e": [6.53, 5.84, 5.49]}, "In": {"mean_bond_A": 2.117, "shortest_bond_A": 2.046, "coordination": 5.7, "largest_shift_A": 0.01, "mean_PBEsol_born_charge_along_a_b_c_e": [3.82, 3.84, 3.77]}, "O": {"largest_shift_A": 0.45, "mean_PBEsol_born_charge_along_a_b_c_e": [-3.14, -2.82, -2.66]}, "H": {"mean_bond_A": 0.979, "shortest_bond_A": 0.979, "coordination": 1.0, "largest_shift_A": 0.47, "mean_PBEsol_born_charge_along_a_b_c_e": [0.79, 0.38, 0.37]}}, "framework's_bonds": {"ideal": 48, "lost": 0, "new": 0}, "valence_edge": {"over_the_mean_potential_at_the_oxygen_cores_eV": 122.39, "elements'_shares": {"O": 0.96}}, "conduction_edge": {"over_the_mean_potential_at_the_oxygen_cores_eV": 124.91, "elements'_shares": {"Ti": 0.98}}}, "changes": {"from": "anatase TiO₂, stress-free", "1000 over the mean static permittivity": {"r²SCAN+rVV10": -2.6, "PBEsol": -2.2, "LDA": 0.1, "methods_agree_on_the_sign": "too close to tell"}, "the permittivity between fields of ±1 MV/cm along the most polarisable axis": {"r²SCAN+rVV10": 13.7, "PBEsol": 12.3, "LDA": 6.7, "methods_agree_on_the_sign": "yes"}, "the gap, in eV": {"r²SCAN+rVV10": -0.03, "PBEsol": 0.02, "LDA": 0.02, "HSE06": -0.02, "dielectric-dependent hybrid": 0.11, "methods_agree_on_the_sign": "no"}}, "r²SCAN+rVV10_structure": {"cell_A": [[3.778, 3.836, -0.004], [3.778, -3.836, -0.004], [0.01, 0.0, -9.764]], "fractional_positions": {"Ti": "0.0055 0.4998 0.4978; 0.4998 0.0055 0.4978; 0.2507 0.2507 0.2584; 0.2732 0.7404 0.7429; 0.7404 0.2732 0.7429; 0.7532 0.7532 0.2623; 0.5052 0.5052 0.0101", "In": "0.0023 0.0023 0.0010", "O": "0.0014 0.5018 0.3009; 0.0325 0.4694 0.7066; 0.9473 0.9473 0.7737; 0.5018 0.0014 0.3009; 0.2632 0.2632 0.0566; 0.2548 0.2548 0.4603; 0.4694 0.0325 0.7066; 0.0019 0.0019 0.2272; 0.2525 0.7516 0.5411; 0.2676 0.7356 0.9407; 0.5467 0.5467 0.7718; 0.7516 0.2525 0.5411; 0.7425 0.7425 0.0606; 0.7510 0.7510 0.4667; 0.7356 0.2676 0.9407; 0.5020 0.5020 0.2155", "H": "0.8180 0.8180 0.7677"}}, "run_times": ["a search with the learned potential PET-MAD (25 atoms): 88 s on 16 vCPUs (Intel Xeon).", "a search with the learned potential PET-MAD (25 atoms): 207 s on 32 vCPUs (AMD EPYC).", "PBEsol relaxation in VASP, 4 runs (25 atoms): 213 to 496 s each on 16 vCPUs (AMD EPYC, Intel Xeon).", "PBEsol forces on displaced atoms in VASP, 4 runs (25 atoms): 879 to 1,290 s each on 16 vCPUs (AMD EPYC, Intel Xeon).", "r²SCAN+rVV10 relaxation in VASP (25 atoms): 866 s on 16 vCPUs (AMD EPYC).", "PBEsol permittivity and Born charges by perturbation theory in VASP, 2 runs (25 atoms): 1,885 to 3,271 s each on 16 vCPUs (AMD EPYC).", "r²SCAN+rVV10 forces on displaced atoms in VASP, 4 runs (25 atoms): 465 to 1,091 s each on 16 vCPUs (AMD EPYC).", "r²SCAN+rVV10 relaxation under constant forces in VASP, 2 runs (25 atoms): 797 to 910 s each on 16 vCPUs (AMD EPYC, Intel Xeon).", "r²SCAN+rVV10 levels on a fine mesh in VASP (25 atoms): 687 s on 16 vCPUs (AMD EPYC).", "PBEsol relaxation under constant forces in VASP, 2 runs (25 atoms): 207 to 209 s each on 16 vCPUs (AMD EPYC, Intel Xeon).", "PBEsol levels on a fine mesh in VASP, 2 runs (25 atoms): 275 to 289 s each on 16 vCPUs (AMD EPYC).", "LDA relaxation in VASP (25 atoms): 255 s on 16 vCPUs (AMD EPYC).", "LDA forces on displaced atoms in VASP, 4 runs (25 atoms): 82 to 834 s each on 16 vCPUs (AMD EPYC, Intel Xeon).", "LDA permittivity and Born charges by perturbation theory in VASP (25 atoms): 1,905 s on 16 vCPUs (AMD EPYC).", "LDA relaxation under constant forces in VASP, 2 runs (25 atoms): 134 to 199 s each on 16 vCPUs (AMD EPYC, Intel Xeon).", "LDA levels on a fine mesh in VASP (25 atoms): 324 s on 16 vCPUs (AMD EPYC).", "HSE06 single point in VASP (25 atoms): 695 s on 32 vCPUs (Intel Xeon).", "dielectric-dependent hybrid single point in VASP (25 atoms): 857 s on 32 vCPUs (AMD EPYC)."]}